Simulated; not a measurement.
{"formula": "Ga2TeS2", "space_group": "I4_1md", "property": "band gap under pressure", "method": {"name": "r²SCAN+rVV10, from cells of slightly less and more volume with the shape and atoms relaxed, at 0 K", "program": "dft", "known_error": "In our tests of r²SCAN on nine mostly stiff crystals without moments, the gap's dE/d ln V was on average 1.0 eV from the measured one and its dE/dP 7 meV per GPa, though a soft crystal's error per GPa can be many times that."}, "notes": ["The slopes leave out spin–orbit coupling, which can change them.", "The remaining notes are on the crystal's structure and ground state.", "The gap in r²SCAN+rVV10 is typically 20 to 30% too narrow, by our tests.", "With spin–orbit coupling a gap in r²SCAN+rVV10 is usually too narrow, so it needn't be nearer the real one than the gap without."], "caution": "Some of these results are doubtful; see the notes after them.", "values": {"gap_slope_with_pressure_meV_per_GPa": null, "gap_slope_with_log_volume_eV": null, "least_direct_gap_slope_with_log_volume_eV": 0.62, "hydrostatic_bulk_modulus_GPa": 32.6}, "structure": {"cell": {"a": 7.079, "c": 10.117}, "sites": [["Ga", "8b", 0, 0.2222, 0], ["Te", "4a", 0, 0, 0.5883], ["S", "8b", 0, 0.2579, 0.2248]], "relaxed_in": "r²SCAN+rVV10", "starting_structure": "a calculated one from the Materials Project"}, "ground_state": {"method": "r²SCAN+rVV10", "program": "dft", "energy_above_hull_meV_per_atom": 0, "band_gap_eV": 2.44, "band_gap_with_spin_orbit_eV": 2.32, "magnetic_order": "none"}, "notes_on_the_results": {"notes": ["With 2% less and more volume (steps of 0.02 in ln V), and the shape and atoms relaxed, the pressure changes by +0.68 and −0.62 GPa, which is a bulk modulus of 32.6 GPa. Each 1% of volume changes a by 0.32% and c by 0.36%.", "The r²SCAN+rVV10 gap changes by −31 meV when squeezed and by +10 meV when stretched. Those make no single slope, as the top of the valence bands moves to another k-point when squeezed. The squeezed side alone gives a dE/d ln V of 1.55 eV and the stretched side 0.48, and neither counts as a result.", "The least direct gap changes by −13 meV when squeezed and by +12 meV when stretched, so its dE/d ln V is 0.62 eV and its dE/dP is −19.1 meV per GPa.", "A slope of under 1 eV in the volume is within the method's error, so even its sign is unsure."]}, "run_times": {"this_property": ["r²SCAN+rVV10 relaxation in a fixed cell, 5 runs (10 atoms, 144 k-points): from 8 s (2 steps) to 16 s (4 steps) on 16 vCPUs (AMD EPYC), summing to 59 s.", "r²SCAN+rVV10 single point with band energies, 3 runs (10 atoms, 75 k-points, bands at 33 k-points): 14 to 17 s each on 4 vCPUs (AMD EPYC), summing to 47 s.", "Together these used 19 vCPU-minutes."]}}